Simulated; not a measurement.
{"material": "amorphous Zr₀.₈Nb₀.₂O₂.₁ on 4H-SiC", "family": "amorphous insulators on GaN and silicon carbide", "design": {"channel": "4H-SiC", "host": "Zr", "guest": "Nb", "share": 0.2, "nitrogen": 0}, "what": "band alignment of amorphous Zr₀.₈Nb₀.₂O₂.₁ on 4H-SiC(0001)", "method": "The line-up is the mean of 10 stacks in r²SCAN, and the insulator's edges are the median of 6 vibrating cells in dielectric-dependent PBE0. All were quenched with the learned potential PET-MAD. The channel's edges are HSE06's, with spin–orbit coupling. The code is our DFT code, but for the channel's lattice and spin–orbit shift and the permittivity, which are VASP's. The interfaces are abrupt, with no interlayer. A stack has a gap if r²SCAN gives it over 0.3 eV at its one k-point. The others are averaged in, and the barriers are unsound if they are the majority. The optical permittivity is from r²SCAN in VASP.", "check_against_measurements": {"summary": "Barriers for holes were compared with 18 photoemission values from three groups, mostly of simple oxides on GaN. A change of insulator within one group's values was 0.63 eV off, against 1.03 eV for predicting no change, but among the metal oxides alone it was hardly better than predicting no change. Barriers for electrons failed the same check (1.6 eV off, no better than no change), and oxynitrides, the interface's own dipole and the other properties are unchecked.", "properties": {"barrier for holes": {"bar": "missed, with an error in a change of 0.63 eV, where 0.5 was allowed and predicting no change gives 1.03", "least_change_taken_as_resolved": "0.65 eV"}}, "failed": {"barrier for electrons": "an error in a change of 1.63 eV, against a bar of 0.50 and 1.60 for predicting no change"}}, "known_limit": "Against 12 measured cases on GaN and SiC, ten of this method's conduction edges were within about 0.8 eV, as often high as low. MgO's was about 3 eV too low, and that of an oxide of Al and Ti 1.5 eV too high. So a change in the barrier for electrons between insulators was no better than predicting none.", "caveats": ["By our own rule, a cell is partly crystallised if its cations' strongest Bragg peak is over half a perfect crystal's. Glassy ones have 0.15 to 0.4 of it, and some lie between.", "The hybrid's gaps of these glasses can miss those of real films by about 2 eV either way. Silica's is 9.9 eV against a measured 8.9 (Afanas'ev and Stesmans, 2000), and MgO's barriers on GaN are 2.3 eV for holes and 0.1 for electrons, against a measured 1.2 and 2.8 (Supardan and colleagues, 2019)."], "percent_of_stacks_with_a_gap": 100.0, "channel_gap_ev": 3.137, "values": {"electron_barrier_ev": 0.04, "hole_barrier_ev": 2.096, "insulator_gap_ev": 5.273, "density_g_cm3": 4.962, "optical_permittivity": 4.45}, "standard_errors_of_sampling": {"electron_barrier_ev": 0.078, "hole_barrier_ev": 0.086, "insulator_gap_ev": 0.099, "density_g_cm3": 0.083, "optical_permittivity": 0.074}, "partly_crystallised_but_counted_with_the_rest": {"stacks": "0 of 10", "cells_of_the_glass": "0 of 6"}, "definitions": "The barrier for holes is the channel's valence edge less the insulator's, and that for electrons is the insulator's conduction edge less the channel's. By our own rule, the glass's valence edge passes over one filled level for every 20 anions, which in oxides usually puts it 0.2 to 0.7 eV under the highest, and with nitrogen can put it further. Its conduction edge passes over up to as many empty levels that are spread over fewer than ten atoms.", "run_times": ["r²SCAN and HSE06 on the channel's crystal in our DFT code (8 atoms): 8 s on 16 vCPUs (Intel Xeon).", "melt, quench and vibrations of the glass with PET-MAD, 6 runs (93 atoms): 754 to 887 s each on 4 vCPUs (Intel Xeon).", "r²SCAN relaxation of the glass in our DFT code, 6 runs (93 atoms): 118 to 529 s each on 16 vCPUs (AMD EPYC, Intel Xeon).", "levels of the glass in our DFT code, once with HSE06 and twice with dielectric-dependent PBE0, 6 runs (93 atoms): 171 to 803 s each on 16 vCPUs (AMD EPYC, Intel Xeon).", "melt and quench of the insulator on the channel with PET-MAD, 10 runs (273 atoms): 544 to 1,616 s each on 16 vCPUs (AMD EPYC, Intel Xeon).", "r²SCAN relaxation of the stack in our DFT code, 10 runs (369 atoms): 188 to 646 s each on 16 vCPUs (AMD EPYC, Intel Xeon)."]}